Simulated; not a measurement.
{"material": "Si₀.₅Ge₀.₅/Si on Si₀.₅Ge₀.₅(001)", "family": "junctions of silicon, germanium and tin", "design": {"substrate": "Si0.5Ge0.5", "face": "001", "first": "Si0.5Ge0.5", "second": "Si"}, "junction": "Si₀.₅Ge₀.₅/Si on Si₀.₅Ge₀.₅(001)", "substrate": "Si0.5Ge0.5", "face": "001", "method": "VASP. Each layer is strained to the substrate's lattice and relaxed in r²SCAN+rVV10. Its band edges are HSE06's, plus the shift that spin–orbit coupling gives the valence edge in r²SCAN. A superlattice of the two, relaxed in r²SCAN, lines them up. An alloy's conduction edge is the centre of its lowest unfolded valley. Its valence edge comes from the centre of its cell's three top levels, split again by the standard three-band formula, with its parents' calculated splitting under this strain and the cell's own strength of spin–orbit coupling.", "check_against_measurements": {"summary": "Against 19 measured junctions on (001), the barrier for holes missed by 0.10 eV on average, which passed narrowly. Most were measured by only one laboratory each, 17 have pure silicon as one side, and only three differ in tin, by up to 10%. The four barriers for electrons all join silicon to alloys with at most 35% germanium, so those in germanium-rich or tin alloys are unchecked, as are junctions of germanium with its tin alloys, the (110) face and the gaps.", "properties": {"barrier for holes": {"bar": "met", "least_change_taken_as_resolved": "0.2 eV"}, "barrier for electrons": {"bar": "missed, with only four measured junctions against the six needed, though those were 0.05 eV off on average", "least_change_taken_as_resolved": "0.2 eV"}}}, "limits": "The atoms are at rest and the interfaces abrupt. Each layer is taken as coherent and uniform, whether or not it could be grown so. This method's gaps are mostly too small, by up to about 0.3 eV in cubic III–V compounds, 0.5 in cubic II–VI ones and 0.9 in ZnO, so it can close a narrow gap that is really open. Against the centre of the top levels in cells of 256 atoms, in r²SCAN without spin–orbit coupling, an alloy's valence edge was mostly within 0.04 eV, but up to 0.12 too low in alloys of very unlike anions, whose highest, partly localised level lay up to 0.18 above it. The small cell also mixes the valleys, so the conduction edge can lie 0.3 eV above the cell's lowest level, and is then uncertain by about 0.1.", "definition": "A barrier is the step in energy that a carrier meets in passing from the first layer into the second, as the mean of the superlattice's two interfaces. For electrons it is the second layer's conduction edge less the first's, and for holes the first layer's valence edge less the second's.", "barriers_eV": {"HSE06": {"electrons": -0.44, "holes": 0.208}, "HSE06 with spin–orbit coupling": {"electrons": -0.44, "holes": 0.264}}, "alignment_as_calculated": "of type II, with electrons in the second layer and holes in the first, whose edges lie 0.53 eV apart", "first_layer": {"material": "Si0.5Ge0.5", "cell": "one special quasirandom structure of 32 atoms", "unstrained_a_by_Vegards_law_A": 5.541, "mean_strain_in_plane_percent": 0.0, "strain_along_growth_axis_percent": -0.26, "mean_tensile_stress_in_plane_GPa": 0.2, "mean_bond_lengths_A": {"Ge–Ge": 2.439, "Si–Ge": 2.396, "Si–Si": 2.359}, "band_gap_eV": {"HSE06": 1.027, "HSE06 with spin–orbit coupling": 0.968}, "HSE06_valleys_above_conduction_edge_eV": {"Δ": [0.06, 0.06, 0.0], "X": [0.2, 0.2, 0.13], "L": [0.46, 0.46, 0.46, 0.46], "Γ": [1.49]}, "splitting_of_top_two_valence_bands_from_its_parents_under_this_strain_eV": 0.0, "small_cells_own_highest_level_above_the_valence_edge_eV": 0.003, "structure_before_relaxing": {"cell_A": [[7.836, 0.0, 0.0], [0.0, 7.836, 0.0], [0.0, 0.0, 11.082]], "symbols": ["Ge", "Si", "Ge", "Ge", "Ge", "Ge", "Si", "Ge", "Si", "Si", "Si", "Ge", "Si", "Ge", "Ge", "Ge", "Ge", "Si", "Si", "Si", "Ge", "Ge", "Ge", "Si", "Si", "Si", "Ge", "Si", "Si", "Ge", "Si", "Si"], "positions_A": [[0.0, 0.0, 0.693], [1.959, 0.0, 2.078], [1.959, 1.959, 3.463], [0.0, 1.959, 4.848], [0.0, 0.0, 6.234], [1.959, 0.0, 7.619], [1.959, 1.959, 9.004], [0.0, 1.959, 10.389], [0.0, 3.918, 0.693], [1.959, 3.918, 2.078], [1.959, 5.877, 3.463], [0.0, 5.877, 4.848], [0.0, 3.918, 6.234], [1.959, 3.918, 7.619], [1.959, 5.877, 9.004], [0.0, 5.877, 10.389], [3.918, 0.0, 0.693], [5.877, 0.0, 2.078], [5.877, 1.959, 3.463], [3.918, 1.959, 4.848], [3.918, 0.0, 6.234], [5.877, 0.0, 7.619], [5.877, 1.959, 9.004], [3.918, 1.959, 10.389], [3.918, 3.918, 0.693], [5.877, 3.918, 2.078], [5.877, 5.877, 3.463], [3.918, 5.877, 4.848], [3.918, 3.918, 6.234], [5.877, 3.918, 7.619], [5.877, 5.877, 9.004], [3.918, 5.877, 10.389]]}, "structure_after_relaxing": {"cell_A": [[7.836, 0.0, 0.0], [0.0, 7.836, 0.0], [0.0, 0.0, 11.053]], "symbols": ["Ge", "Si", "Ge", "Ge", "Ge", "Ge", "Si", "Ge", "Si", "Si", "Si", "Ge", "Si", "Ge", "Ge", "Ge", "Ge", "Si", "Si", "Si", "Ge", "Ge", "Ge", "Si", "Si", "Si", "Ge", "Si", "Si", "Ge", "Si", "Si"], "positions_A": [[0.0, -0.0, 0.748], [1.976, -0.028, 2.099], [1.989, 1.974, 3.428], [-0.031, 1.99, 4.814], [-0.0, 0.0, 6.221], [1.977, 0.031, 7.628], [1.989, 1.977, 9.006], [0.031, 1.989, 10.385], [0.0, 3.918, 0.743], [1.973, 3.946, 2.046], [1.99, 5.862, 3.428], [0.031, 5.846, 4.814], [-0.0, 3.918, 6.218], [1.974, 3.888, 7.569], [1.989, 5.86, 9.006], [-0.031, 5.847, 10.385], [3.918, 0.0, 0.689], [5.86, 0.028, 2.099], [5.847, 1.974, 3.428], [3.946, 1.989, 4.813], [3.918, -0.0, 6.162], [5.859, -0.031, 7.628], [5.848, 1.976, 9.006], [3.89, 1.989, 10.383], [3.918, 3.918, 0.689], [5.863, 3.89, 2.046], [5.847, 5.862, 3.428], [3.89, 5.847, 4.813], [3.918, 3.918, 6.164], [5.862, 3.948, 7.569], [5.847, 5.859, 9.006], [3.946, 5.847, 10.383]]}}, "second_layer": {"material": "Si", "cell": "four atoms", "unstrained_a_by_Vegards_law_A": 5.432, "mean_strain_in_plane_percent": 2.01, "strain_along_growth_axis_percent": -1.54, "mean_tensile_stress_in_plane_GPa": 3.5, "mean_bond_lengths_A": {"Si–Si": 2.372}, "band_gap_eV": {"HSE06": 0.794, "HSE06 with spin–orbit coupling": 0.793}, "HSE06_valleys_above_conduction_edge_eV": {"Δ": [0.33, 0.33, -0.0], "X": [0.47, 0.47, 0.18], "L": [1.13, 1.13, 1.13, 1.13], "Γ": [2.26]}, "r2SCAN_splitting_of_top_two_valence_bands_eV": 0.239, "structure_before_relaxing": {"cell_A": [[3.918, 0.0, 0.0], [0.0, 3.918, 0.0], [0.0, 0.0, 5.332]], "symbols": ["Si", "Si", "Si", "Si"], "positions_A": [[0.0, 0.0, 0.666], [1.959, 0.0, 1.999], [1.959, 1.959, 3.332], [0.0, 1.959, 4.665]]}, "structure_after_relaxing": {"cell_A": [[3.918, 0.0, 0.0], [0.0, 3.918, 0.0], [0.0, 0.0, 5.348]], "symbols": ["Si", "Si", "Si", "Si"], "positions_A": [[-0.0, 0.0, 0.669], [1.959, -0.0, 2.006], [1.959, 1.959, 3.343], [0.0, 1.959, 4.68]]}}, "superlattice_before_relaxing": {"cell_A": [[7.836, 0.0, 0.0], [0.0, 7.836, 0.0], [0.0, 0.0, 32.624]], "symbols": ["Ge", "Si", "Ge", "Ge", "Ge", "Ge", "Si", "Ge", "Si", "Si", "Si", "Ge", "Si", "Ge", "Ge", "Ge", "Ge", "Si", "Si", "Si", "Ge", "Ge", "Ge", "Si", "Si", "Si", "Ge", "Si", "Si", "Ge", "Si", "Si", "Ge", "Si", "Ge", "Ge", "Si", "Si", "Si", "Ge", "Ge", "Si", "Si", "Si", "Si", "Si", "Ge", "Si", "Si", "Si", "Si", "Si", "Si", "Si", "Si", "Si", "Si", "Si", "Si", "Si", "Si", "Si", "Si", "Si", "Si", "Si", "Si", "Si", "Si", "Si", "Si", "Si", "Si", "Si", "Si", "Si", "Si", "Si", "Si", "Si", "Si", "Si", "Si", "Si", "Si", "Si", "Si", "Si", "Si", "Si", "Si", "Si", "Si", "Si", "Si", "Si"], "positions_A": [[0.0, 7.836, 0.748], [1.976, 7.808, 2.099], [1.989, 1.974, 3.428], [7.806, 1.99, 4.814], [7.836, 0.0, 6.221], [1.977, 0.031, 7.628], [1.989, 1.977, 9.006], [0.031, 1.989, 10.385], [0.0, 3.918, 0.743], [1.973, 3.946, 2.046], [1.99, 5.862, 3.428], [0.031, 5.846, 4.814], [0.0, 3.918, 6.218], [1.974, 3.888, 7.569], [1.989, 5.86, 9.006], [7.805, 5.847, 10.385], [3.918, 0.0, 0.689], [5.86, 0.028, 2.099], [5.847, 1.974, 3.428], [3.946, 1.989, 4.813], [3.918, 0.0, 6.162], [5.859, 7.806, 7.628], [5.848, 1.976, 9.006], [3.89, 1.989, 10.383], [3.918, 3.918, 0.689], [5.863, 3.89, 2.046], [5.847, 5.862, 3.428], [3.89, 5.847, 4.813], [3.918, 3.918, 6.164], [5.862, 3.948, 7.569], [5.847, 5.859, 9.006], [3.946, 5.847, 10.383], [0.0, 7.836, 11.801], [1.976, 7.808, 13.152], [1.989, 1.974, 14.48], [7.806, 1.99, 15.867], [0.0, 3.918, 11.795], [1.973, 3.946, 13.099], [1.99, 5.862, 14.481], [0.031, 5.846, 15.867], [3.918, 0.0, 11.742], [5.86, 0.028, 13.152], [5.847, 1.974, 14.481], [3.946, 1.989, 15.866], [3.918, 3.918, 11.742], [5.863, 3.89, 13.099], [5.847, 5.862, 14.48], [3.89, 5.847, 15.866], [0.0, 0.0, 17.248], [1.959, 0.0, 18.585], [1.959, 1.959, 19.922], [0.0, 1.959, 21.259], [0.0, 0.0, 22.596], [1.959, 0.0, 23.933], [1.959, 1.959, 25.27], [0.0, 1.959, 26.607], [0.0, 0.0, 27.944], [1.959, 0.0, 29.281], [1.959, 1.959, 30.618], [0.0, 1.959, 31.956], [0.0, 3.918, 17.248], [1.959, 3.918, 18.585], [1.959, 5.877, 19.922], [0.0, 5.877, 21.259], [0.0, 3.918, 22.596], [1.959, 3.918, 23.933], [1.959, 5.877, 25.27], [0.0, 5.877, 26.607], [0.0, 3.918, 27.944], [1.959, 3.918, 29.281], [1.959, 5.877, 30.618], [0.0, 5.877, 31.956], [3.918, 0.0, 17.248], [5.877, 0.0, 18.585], [5.877, 1.959, 19.922], [3.918, 1.959, 21.259], [3.918, 0.0, 22.596], [5.877, 0.0, 23.933], [5.877, 1.959, 25.27], [3.918, 1.959, 26.607], [3.918, 0.0, 27.944], [5.877, 0.0, 29.281], [5.877, 1.959, 30.618], [3.918, 1.959, 31.956], [3.918, 3.918, 17.248], [5.877, 3.918, 18.585], [5.877, 5.877, 19.922], [3.918, 5.877, 21.259], [3.918, 3.918, 22.596], [5.877, 3.918, 23.933], [5.877, 5.877, 25.27], [3.918, 5.877, 26.607], [3.918, 3.918, 27.944], [5.877, 3.918, 29.281], [5.877, 5.877, 30.618], [3.918, 5.877, 31.956]]}, "superlattice_after_relaxing": {"cell_A": [[7.836, 0.0, 0.0], [0.0, 7.836, 0.0], [0.0, 0.0, 32.624]], "symbols": ["Ge", "Si", "Ge", "Ge", "Ge", "Ge", "Si", "Ge", "Si", "Si", "Si", "Ge", "Si", "Ge", "Ge", "Ge", "Ge", "Si", "Si", "Si", "Ge", "Ge", "Ge", "Si", "Si", "Si", "Ge", "Si", "Si", "Ge", "Si", "Si", "Ge", "Si", "Ge", "Ge", "Si", "Si", "Si", "Ge", "Ge", "Si", "Si", "Si", "Si", "Si", "Ge", "Si", "Si", "Si", "Si", "Si", "Si", "Si", "Si", "Si", "Si", "Si", "Si", "Si", "Si", "Si", "Si", "Si", "Si", "Si", "Si", "Si", "Si", "Si", "Si", "Si", "Si", "Si", "Si", "Si", "Si", "Si", "Si", "Si", "Si", "Si", "Si", "Si", "Si", "Si", "Si", "Si", "Si", "Si", "Si", "Si", "Si", "Si", "Si", "Si"], "positions_A": [[-0.0, 7.836, 0.716], [1.967, 7.814, 2.088], [1.986, 1.976, 3.419], [7.804, 1.99, 4.807], [7.836, -0.0, 6.216], [1.978, 0.031, 7.627], [1.99, 1.977, 9.009], [0.032, 1.992, 10.393], [0.0, 3.918, 0.699], [1.966, 3.94, 2.025], [1.986, 5.859, 3.41], [0.032, 5.846, 4.807], [-0.0, 3.918, 6.213], [1.975, 3.887, 7.567], [1.989, 5.86, 9.01], [7.804, 5.845, 10.393], [3.918, 0.0, 0.694], [5.869, 0.022, 2.088], [5.85, 1.977, 3.41], [3.948, 1.989, 4.799], [3.918, -0.0, 6.154], [5.859, 7.805, 7.627], [5.847, 1.976, 9.01], [3.89, 1.991, 10.39], [3.918, 3.918, 0.682], [5.87, 3.896, 2.025], [5.85, 5.86, 3.419], [3.888, 5.847, 4.799], [3.918, 3.918, 6.155], [5.861, 3.949, 7.567], [5.846, 5.859, 9.009], [3.946, 5.845, 10.39], [-0.0, 7.836, 11.808], [1.977, 7.806, 13.158], [1.993, 1.967, 14.49], [7.811, 1.965, 15.88], [-0.0, 3.918, 11.81], [1.975, 3.948, 13.117], [1.993, 5.869, 14.5], [0.025, 5.871, 15.88], [3.918, -0.0, 11.747], [5.859, 0.03, 13.158], [5.843, 1.968, 14.5], [3.94, 1.967, 15.89], [3.918, 3.918, 11.755], [5.861, 3.888, 13.117], [5.843, 5.869, 14.49], [3.896, 5.869, 15.89], [-0.0, -0.0, 17.257], [1.966, 0.006, 18.573], [1.962, 1.957, 19.921], [-0.002, 1.959, 21.252], [0.0, 0.0, 22.592], [1.958, 0.0, 23.932], [1.959, 1.959, 25.271], [0.0, 1.957, 26.609], [0.0, 0.0, 27.95], [1.957, -0.002, 29.292], [1.955, 1.965, 30.622], [0.005, 1.98, 31.966], [-0.0, 3.918, 17.266], [1.967, 3.913, 18.582], [1.962, 5.879, 19.912], [0.002, 5.877, 21.252], [0.0, 3.918, 22.592], [1.958, 3.918, 23.933], [1.959, 5.878, 25.271], [-0.0, 5.879, 26.609], [0.0, 3.918, 27.943], [1.957, 3.92, 29.282], [1.955, 5.871, 30.631], [-0.005, 5.857, 31.966], [3.918, -0.0, 17.222], [5.87, -0.006, 18.573], [5.874, 1.957, 19.912], [3.92, 1.959, 21.258], [3.918, 0.0, 22.596], [5.878, -0.0, 23.932], [5.877, 1.959, 25.271], [3.918, 1.957, 26.61], [3.918, 0.0, 27.953], [5.879, 0.002, 29.292], [5.881, 1.965, 30.631], [3.913, 1.981, 31.952], [3.918, 3.918, 17.231], [5.869, 3.924, 18.582], [5.874, 5.879, 19.921], [3.916, 5.877, 21.258], [3.918, 3.918, 22.596], [5.878, 3.918, 23.933], [5.877, 5.878, 25.271], [3.918, 5.879, 26.61], [3.918, 3.918, 27.946], [5.879, 3.916, 29.282], [5.881, 5.871, 30.622], [3.923, 5.856, 31.952]]}, "run_times": ["r²SCAN+rVV10 relaxation of a strained layer in VASP, 2 runs (4 to 32 atoms): 91 to 937 s each on 16 vCPUs (AMD EPYC).", "r²SCAN and HSE06 levels of a strained layer in VASP, 2 runs (4 to 32 atoms): 33 to 923 s each on 16 vCPUs (AMD EPYC).", "r²SCAN levels of a strained layer, without and with spin–orbit coupling, in VASP, 2 runs (4 to 32 atoms): 32 to 814 s each on 16 vCPUs (AMD EPYC).", "r²SCAN relaxation of the superlattice in VASP (96 atoms): 398 s on 60 vCPUs (AMD EPYC)."]}